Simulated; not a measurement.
{"series": "Al(CH3)* → Al* + CH3* on Al₃Sc(111)", "what_changes": "the layer that covers the face", "about": "These values are gathered from the members' own records, and the series may have further members that aren't given here. A pair of members is compared in the methods that have both. The methods disagree on it if two put it in opposite orders, each by more than any stated margin, and it's otherwise too close to tell if one is within that margin. Signs are counted likewise. A percentage is null where the mean size is within the margin. Agreement between methods doesn't show that they're right.", "quantities": [{"quantity": "the top above the reactants, in eV", "methods_and_checks": ["Plane-wave PAW DFT. rev-vdW-DF2 made the structures and vibrations, from starts that learned potentials proposed, and r²SCAN+rVV10, optB88-vdW and RPBE are single points on those structures. optB88-vdW is close kin to rev-vdW-DF2, so their agreement shows little. RPBE has no dispersion, so it binds large fragments too weakly, to the slab and to each other. A star marks what is adsorbed. Energies are electronic, with no zero-point energy unless they say so. PET-MAD ran with D3 dispersion. A covered cell keeps its whole layer, and no barrier to getting through that is counted. Against 15 barriers of small molecules on Ru, Rh, Ir and NiAl, derived from measurements (three are those of functionals that match molecular beams, one of them RPBE), the mean absolute error was 0.41 eV (46% of the mean size) in rev-vdW-DF2, 0.50 (55%) in r²SCAN+rVV10, 0.35 (39%) in optB88-vdW and 0.16 (18%) in RPBE. On average rev-vdW-DF2 put the 7 from the gas 0.56 eV (77%) too low, the 5 splittings on the surface 0.29 eV (31%) too low and the 3 recombinations 0.28 eV (22%) too high. In rev-vdW-DF2, 29 differences between them of over 0.2 eV (0.87 on average) were 58% off, and 86% had the right sign. So rev-vdW-DF2 missed our pass mark (0.2 eV and 25%, with differences under 50% off and 85% right in sign). RPBE met it. Trends between faces are barely tested. No measured case had a halogen, a precursor or a large ligand, or was on Mo or a silicide. That check is of clean faces. Among spectators only two values were checked, water's binding among O on Ru and CO's barrier to burning among O on Rh (with 0.44 of a layer, against the measured 0.5), and the mean absolute error was 0.18 eV (20% of the mean size) in rev-vdW-DF2, 0.33 (37%) in r²SCAN+rVV10, 0.18 (21%) in optB88-vdW and 0.27 (30%) in RPBE. These are too few for a pass."], "members": [{"member": "none", "rev-vdW-DF2": 1.21, "r²SCAN+rVV10": 1.36, "optB88-vdW": 1.19, "RPBE": 1.39}, {"member": "C*, 11 in the cell, or 9.5 a nm²", "note": "Its own record lists doubts. ", "rev-vdW-DF2": 0.81, "r²SCAN+rVV10": 0.77, "optB88-vdW": 0.88, "RPBE": 0.76}, {"member": "Al*, 16 in the cell, or 13.8 a nm²", "note": "Its own record lists doubts.", "rev-vdW-DF2": 0.87, "r²SCAN+rVV10": 0.98, "optB88-vdW": 0.87, "RPBE": 1.09}], "agreement": {"margin": 0.05, "all methods but RPBE": {"on_each_member's_sign": {"agree": 3, "disagree": 0}, "on_each_pair's_order": {"agree": 2, "disagree": 0, "too_close_to_tell": 1}}, "all methods": {"on_each_member's_sign": {"agree": 3, "disagree": 0}, "on_each_pair's_order": {"agree": 2, "disagree": 0, "too_close_to_tell": 1}}, "r²SCAN+rVV10 against rev-vdW-DF2": {"on_each_member's_sign": {"agree": 3, "disagree": 0}, "on_each_pair's_order": {"agree": 3, "disagree": 0}, "mean_difference": 0.0733, "mean_absolute_difference_as_percent_of_the_mean_size": 10.4, "mean_absolute_difference_in_changes_between_members_as_percent_of_their_mean_size": 47.5}, "optB88-vdW against rev-vdW-DF2": {"on_each_member's_sign": {"agree": 3, "disagree": 0}, "on_each_pair's_order": {"agree": 2, "disagree": 0, "too_close_to_tell": 1}, "mean_difference": 0.0167, "mean_absolute_difference_as_percent_of_the_mean_size": 3.1, "mean_absolute_difference_in_changes_between_members_as_percent_of_their_mean_size": 22.5}, "RPBE against rev-vdW-DF2": {"on_each_member's_sign": {"agree": 3, "disagree": 0}, "on_each_pair's_order": {"agree": 3, "disagree": 0}, "mean_difference": 0.117, "mean_absolute_difference_as_percent_of_the_mean_size": 15.6, "mean_absolute_difference_in_changes_between_members_as_percent_of_their_mean_size": 67.5}}}]}